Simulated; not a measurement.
{"formula": "MnCoNiIn", "space_group": "F-43m", "property": "magnetocrystalline anisotropy and orbital moments", "method": {"name": "r²SCAN with spin–orbit coupling, by second variation with a local stand-in for r²SCAN's exchange–correlation kernel in the spins' response", "program": "dft", "known_error": "We haven't tested its orbital moments against measurements."}, "notes": ["Orbital moments are means over a site's atoms, within atomic spheres, in second variation, and positive where parallel to the atom's spin.", "The finest k-mesh has 729 points, with 43 empty bands and a smearing of 0.1 eV.", "The remaining notes are on the crystal's structure and ground state.", "r²SCAN puts the magnetic metals Cr, Fe and Co too low in energy beside many of their compounds, so one that has been made can seem unstable, most of all where that element is among its competing phases.", "r²SCAN can give a metal moments that are too large, or that the real one lacks, and can choose the wrong order."], "values": {"anisotropy_constant_MJ_per_m3": null, "spin_magnetisation_T": 1.12, "orbital_moments_μB": {"spins along a": {"Mn": 0.012, "Co": 0.046, "Ni": 0.022}}}, "structure": {"cell": {"a": 6.009}, "sites": [["Mn", "4a", 0, 0, 0], ["Co", "4c", 0.25, 0.25, 0.25], ["Ni", "4d", 0.75, 0.75, 0.75], ["In", "4b", 0.5, 0.5, 0.5]], "relaxed_in": "r²SCAN", "starting_structure": "a calculated one from the Open Quantum Materials Database"}, "ground_state": {"method": "r²SCAN", "program": "dft", "energy_above_hull_meV_per_atom": 62, "magnetic_order": "ferromagnetic"}, "notes_on_the_results": {"notes": ["Spin–orbit coupling is added to the collinear state by second variation. In r²SCAN the spin moments within atomic spheres are Mn 3.62, Co 1.41, Ni 0.47, In −0.06 μB.", "The crystal and its order are cubic, so to second order in the coupling no direction is favoured. The fourth-order constant that is left isn't calculated. In a metal it is usually some hundredths of a MJ/m³, but can be much more where an atom has a large orbital moment."]}, "run_times": {"this_property": ["r²SCAN single point with force-theorem magnetic anisotropy (4 atoms, 9×9×9 k-mesh, spin-polarised): 34 s on 4 vCPUs (Intel Xeon)."]}}